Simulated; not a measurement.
{"material": "amorphous SiO₂/largely crystalline HfO₂ with an oxide layer of 50% Ra and 50% Zr, at 10.9×10¹⁴ cations/cm²", "family": "thinner and thicker dipole layers between amorphous silica and largely crystalline hafnia", "design": {"dopant": "Ra", "codopant": "Zr", "share": 50, "cations": 12}, "added_cations_1e14_per_cm2": {"Ra": 5.44, "Zr": 5.44}, "method": "Learned potentials made this structure. NEP89 quenched the two films, and PET-MAD relaxed them, and then, with every mass set to 25 u, melted the middle of the stack at 5000 K, held it at 3200 K for 4.5 ps, cooled it to 1400 K in 9 ps and then to 100 K, and relaxed it. r²SCAN at 500 eV (PAW, Γ point, dipole correction) then relaxed it for up to 12 steps, towards 0.12 eV/Å. Atoms tagged 0 stayed where the potentials put them, and those tagged 2 moved as one body. The undoped stacks' and crystalline oxides' values were calculated beforehand in the DFT code, with the same PAW files. A threshold shift is the vacuum step of a blank, which is the same stack with a layer of HfO₂, less this stack's. The blank's layer has as many cations as this one. What HSE06 adds to the blank is taken from a blank with eight. No cell was tested for whether bonds still join the silica to the hafnia.", "check_against_measurements": "At this dose the method failed its check. With La, Al and Y, mean shifts from the blank were 0.37 V off, where predicting no shift gives 0.29, though the three came out in the measured order. From the stack with no layer, which wasn't the check's zero, they were 0.20 V off. The measured values were interpolated or scaled from other doses, and the other elements and quantities are unchecked at this one. No measured shift was compared for Ra. No measured shift was compared for Zr.", "limits": "There is no silicon channel, gate metal or fixed charge, and the layer was put at the interface by hand. The potentials have no explicit long-range electrostatics. PET-MAD's energies favour large dipoles more than r²SCAN's do, so it probably exaggerates differences between layers. The slab's free faces can set its gap. The melt's height is fixed by an assumed volume for each oxide, which the added thickness mostly repeats.", "note": "This is one small glass. Its step scatters from glass to glass by 0.6 to 1.2 V, depending on the layer, so only the mean of many is a prediction. A state's shares are as the DFT code divides it among the atoms, and another division would give other shares.", "zero_of_the_shifts": "The blank only adds HfO₂ to HfO₂, which should shift nothing, yet its vacuum step lies 0.41 ± 0.05 V from that of the stack with no layer, for an unknown cause. So the zero of these shifts is unsure by about that much, and those from the blank were mostly more negative than the measured ones.", "threshold_shift_of_all_cells_V": {"mean": -0.946, "standard_error": 0.072, "cells": 127, "mean_from_the_stack_with_no_layer": -0.534}, "r2SCAN": {"vacuum_step_hafnia_less_silica_eV": -0.495, "slab_gap_eV": 3.792, "highest_filled_state_shares": {"O": 0.95, "Si": 0.0, "Hf": 0.05, "Zr": 0.0, "Ra": 0.0}, "lowest_empty_state_shares": {"O": 0.54, "Si": 0.03, "Hf": 0.05, "Zr": 0.24, "Ra": 0.14}, "threshold_shift_V": -1.375, "largest_force_left_eV_per_angstrom": 0.106, "dopants": {"Ra": {"effective_coordination_number": 5.97, "oxygen_bond_angstrom": 2.845, "share_of_its_oxygens_on_Si": 0.12, "share_of_its_oxygens_on_Hf": 0.78}, "Zr": {"effective_coordination_number": 4.88, "oxygen_bond_angstrom": 2.062, "share_of_its_oxygens_on_Si": 0.32, "share_of_its_oxygens_on_Hf": 0.36}}, "Si_O_Si_bridges": 45, "oxygens_on_one_Si": 6, "O_O_bonds": 0}, "structure_from_the_learned_potentials": {"cell_angstrom": [10.5, 10.5, 31.0], "elements": "O Si Si O Si Si O O O O O O O O Si Si O Si O O Si O Si O O O O O O O O O Si Si Si Si O Si O O O O O O O O O Si Si Si O O Si O Si Si Si O O Si O Si O O O O O O O O Si O O O O Hf O Hf Hf O O Hf O O Hf O O O O O O O O O Hf O O O O Hf Hf O Hf Hf Hf O O Hf O Hf O O Hf Hf Hf O Hf O Hf Hf O Hf O O O O O O O O O O O O Hf O O Hf O O Hf Hf O O Zr Zr O O O Zr Ra Zr O Ra O O O O Ra Zr Zr O O O O O O Ra O O Ra O Ra O", "tags": "001111010100100111101010100001111000001110011111100001000101111000001001212112212111211222221112121212211222212222211212111111122121111222211212111111111111111111111111111111", "positions_angstrom": [[3.792, 8.636, 7.634], [7.759, 6.128, 5.901], [9.944, 1.238, 9.544], [3.261, 1.451, 12.495], [0.248, 8.636, 8.967], [8.766, 10.114, 11.794], [2.529, 9.743, 5.704], [4.005, 5.109, 9.815], [0.84, 8.974, 7.508], [9.66, 7.427, 8.897], [9.82, 1.981, 8.036], [0.315, 0.647, 6.016], [10.071, 9.115, 11.919], [5.934, 2.507, 5.61], [5.158, 8.145, 8.375], [5.925, 9.471, 10.83], [8.771, 0.849, 10.708], [3.174, 1.27, 8.994], [6.37, 1.792, 12.656], [5.305, 6.587, 7.993], [8.525, 5.0, 11.416], [7.894, 6.068, 7.512], [1.105, 8.442, 11.762], [7.062, 10.428, 5.564], [4.647, 6.569, 12.838], [6.581, 5.103, 5.452], [7.075, 1.338, 7.762], [5.059, 8.904, 5.327], [7.426, 7.683, 5.492], [5.277, 8.261, 9.991], [7.342, 9.174, 11.595], [6.255, 0.157, 9.875], [6.097, 2.997, 11.627], [0.003, 4.905, 6.039], [1.467, 10.311, 6.789], [2.9, 5.617, 5.834], [6.392, 8.9, 7.632], [5.436, 4.038, 5.918], [4.553, 3.581, 11.8], [1.278, 8.19, 10.167], [6.251, 2.682, 10.026], [0.161, 3.307, 5.886], [8.515, 2.015, 5.713], [2.185, 9.56, 12.307], [0.385, 2.214, 10.462], [8.316, 6.446, 12.101], [2.996, 2.723, 9.642], [0.633, 3.242, 11.742], [6.074, 1.466, 8.987], [7.073, 1.446, 6.144], [10.377, 5.223, 7.638], [4.625, 1.343, 8.342], [3.629, 8.592, 5.998], [9.805, 4.173, 11.952], [6.535, 8.962, 5.993], [9.963, 1.967, 6.416], [4.356, 5.309, 8.257], [8.706, 5.074, 9.804], [9.2, 5.596, 5.318], [3.38, 3.891, 10.684], [3.193, 0.144, 10.164], [3.327, 0.06, 11.768], [10.333, 10.176, 9.339], [1.372, 5.433, 5.366], [4.016, 4.548, 5.246], [2.956, 5.472, 7.459], [5.168, 4.098, 7.533], [2.117, 0.875, 7.863], [7.129, 4.247, 11.861], [3.246, 7.139, 5.426], [9.157, 5.873, 8.491], [4.861, 9.858, 12.036], [4.169, 7.494, 25.754], [7.759, 9.473, 21.815], [0.672, 10.308, 25.709], [4.442, 2.578, 20.119], [0.728, 1.029, 21.408], [0.671, 3.688, 24.219], [4.172, 8.94, 24.232], [5.911, 3.971, 19.795], [5.923, 5.103, 23.737], [2.246, 10.162, 21.602], [8.682, 1.463, 21.098], [9.515, 9.529, 19.68], [4.17, 3.687, 24.221], [0.893, 2.558, 13.174], [2.419, 8.225, 15.105], [5.923, 10.353, 23.747], [0.67, 5.053, 25.694], [7.668, 10.307, 25.708], [7.673, 5.054, 25.694], [2.421, 5.102, 23.738], [7.624, 3.964, 22.148], [1.933, 9.277, 19.757], [9.644, 10.238, 21.624], [7.668, 2.25, 25.75], [4.224, 3.717, 22.009], [7.668, 7.494, 25.752], [3.28, 0.845, 20.338], [5.92, 6.349, 25.324], [5.075, 7.915, 20.801], [4.169, 2.248, 25.752], [0.671, 8.941, 24.234], [2.45, 4.934, 21.522], [3.001, 10.046, 15.642], [2.421, 2.573, 23.936], [9.421, 7.827, 23.942], [7.671, 8.94, 24.232], [9.419, 10.353, 23.752], [5.905, 4.97, 21.552], [5.92, 7.826, 23.941], [2.42, 10.354, 23.749], [9.42, 6.348, 25.324], [9.419, 1.106, 25.333], [2.42, 6.349, 25.324], [0.622, 8.935, 22.129], [9.361, 3.228, 21.592], [0.671, 2.25, 25.748], [6.98, 0.474, 20.405], [5.92, 1.102, 25.33], [4.394, 1.601, 18.246], [7.751, 3.525, 18.308], [6.809, 5.339, 17.556], [5.692, 1.534, 21.24], [6.694, 6.713, 20.893], [2.025, 1.31, 15.333], [1.446, 6.156, 20.448], [9.42, 2.574, 23.938], [4.175, 10.306, 25.706], [4.557, 0.56, 14.698], [4.172, 5.053, 25.694], [0.196, 7.418, 17.65], [7.24, 1.595, 18.724], [0.716, 3.85, 22.072], [0.349, 9.247, 18.189], [9.421, 5.102, 23.736], [5.919, 2.574, 23.937], [7.669, 3.689, 24.219], [2.421, 7.828, 23.942], [4.004, 9.054, 22.029], [3.717, 9.984, 18.81], [2.42, 1.104, 25.331], [5.752, 9.587, 19.601], [0.671, 7.494, 25.753], [6.59, 6.777, 13.164], [6.406, 0.001, 13.797], [4.612, 9.842, 16.916], [7.046, 5.523, 14.582], [4.36, 6.17, 15.727], [5.815, 4.762, 15.929], [9.512, 6.821, 20.784], [5.444, 1.512, 16.483], [8.504, 0.103, 13.308], [6.674, 8.178, 17.289], [2.448, 4.656, 14.311], [6.651, 8.457, 14.208], [6.991, 0.426, 15.618], [4.452, 3.121, 15.545], [0.877, 2.219, 18.807], [2.853, 2.627, 14.106], [3.087, 6.484, 14.05], [4.17, 6.186, 21.364], [1.328, 7.22, 12.787], [1.962, 4.178, 11.418], [9.121, 4.084, 19.874], [2.759, 3.79, 19.806], [9.46, 3.211, 17.399], [9.392, 1.903, 15.167], [10.006, 9.998, 16.579], [2.137, 10.149, 17.461], [2.517, 6.098, 18.048], [4.147, 7.883, 19.012], [10.098, 8.008, 14.855], [6.841, 2.989, 16.467]]}, "structure_after_r2SCAN": {"cell_angstrom": [10.5, 10.5, 31.0], "elements": "O Si Si O Si Si O O O O O O O O Si Si O Si O O Si O Si O O O O O O O O O Si Si Si Si O Si O O O O O O O O O Si Si Si O O Si O Si Si Si O O Si O Si O O O O O O O O Si O O O O Hf O Hf Hf O O Hf O O Hf O O O O O O O O O Hf O O O O Hf Hf O Hf Hf Hf O O Hf O Hf O O Hf Hf Hf O Hf O Hf Hf O Hf O O O O O O O O O O O O Hf O O Hf O O Hf Hf O O Zr Zr O O O Zr Ra Zr O Ra O O O O Ra Zr Zr O O O O O O Ra O O Ra O Ra O", "tags": "001111010100100111101010100001111000001110011111100001000101111000001001212112212111211222221112121212211222212222211212111111122121111222211212111111111111111111111111111111", "positions_angstrom": [[3.792, 8.636, 7.634], [7.759, 6.128, 5.901], [9.898, 1.249, 9.556], [3.163, 1.518, 12.405], [0.219, 8.654, 8.965], [8.662, 10.122, 11.799], [2.529, 9.743, 5.704], [3.982, 5.136, 9.802], [0.84, 8.974, 7.508], [9.64, 7.438, 8.865], [9.82, 1.981, 8.036], [0.315, 0.647, 6.016], [9.994, 9.166, 11.916], [5.934, 2.507, 5.61], [5.158, 8.145, 8.375], [5.86, 9.5, 10.832], [8.714, 0.844, 10.69], [3.17, 1.286, 8.988], [6.27, 1.84, 12.631], [5.305, 6.587, 7.993], [8.459, 5.06, 11.41], [7.894, 6.068, 7.512], [1.018, 8.485, 11.766], [7.062, 10.428, 5.564], [4.515, 6.729, 12.784], [6.581, 5.103, 5.452], [7.075, 1.338, 7.762], [5.059, 8.904, 5.327], [7.426, 7.683, 5.492], [5.234, 8.286, 9.981], [7.28, 9.138, 11.548], [6.236, 0.17, 9.876], [6.041, 3.039, 11.602], [0.003, 4.905, 6.039], [1.467, 10.311, 6.789], [2.9, 5.617, 5.834], [6.392, 8.9, 7.632], [5.436, 4.038, 5.918], [4.502, 3.629, 11.765], [1.226, 8.218, 10.173], [6.221, 2.708, 10.003], [0.161, 3.307, 5.886], [8.515, 2.015, 5.713], [2.108, 9.605, 12.276], [0.302, 2.271, 10.446], [8.202, 6.507, 12.065], [2.974, 2.746, 9.605], [0.567, 3.318, 11.71], [6.068, 1.476, 8.99], [7.073, 1.446, 6.144], [10.377, 5.223, 7.638], [4.625, 1.343, 8.342], [3.629, 8.592, 5.998], [9.763, 4.272, 11.939], [6.535, 8.962, 5.993], [9.963, 1.967, 6.416], [4.356, 5.309, 8.257], [8.669, 5.095, 9.792], [9.2, 5.596, 5.318], [3.326, 3.92, 10.657], [3.162, 0.148, 10.134], [3.256, 0.099, 11.746], [10.307, 10.199, 9.312], [1.372, 5.433, 5.366], [4.016, 4.548, 5.246], [2.956, 5.472, 7.459], [5.168, 4.098, 7.533], [2.117, 0.875, 7.863], [7.089, 4.263, 11.816], [3.246, 7.139, 5.426], [9.157, 5.873, 8.491], [4.788, 9.901, 12.019], [3.801, 7.787, 25.622], [7.36, 9.656, 21.755], [0.304, 10.601, 25.577], [4.067, 2.817, 19.988], [0.26, 1.301, 21.277], [0.303, 3.981, 24.087], [3.804, 9.233, 24.1], [5.562, 4.168, 19.672], [5.555, 5.396, 23.605], [1.857, 10.439, 21.49], [8.26, 1.58, 20.88], [9.159, 9.564, 19.565], [3.802, 3.98, 24.089], [0.823, 2.62, 13.118], [2.276, 8.35, 15.029], [5.555, 10.646, 23.615], [0.302, 5.346, 25.562], [7.3, 10.6, 25.576], [7.305, 5.348, 25.562], [2.053, 5.395, 23.606], [7.344, 4.179, 22.0], [1.574, 9.533, 19.674], [9.235, 10.368, 21.425], [7.3, 2.543, 25.618], [3.873, 3.942, 21.889], [7.3, 7.787, 25.62], [2.875, 1.107, 20.226], [5.552, 6.643, 25.192], [4.694, 8.093, 20.716], [3.801, 2.541, 25.62], [0.303, 9.234, 24.102], [2.08, 5.165, 21.381], [2.804, 10.167, 15.588], [2.053, 2.866, 23.805], [9.053, 8.12, 23.81], [7.303, 9.234, 24.101], [9.051, 10.646, 23.62], [5.579, 5.161, 21.418], [5.552, 8.12, 23.809], [2.052, 10.647, 23.618], [9.052, 6.641, 25.192], [9.051, 1.399, 25.201], [2.052, 6.642, 25.192], [0.268, 9.192, 22.021], [9.062, 3.274, 21.458], [0.303, 2.543, 25.616], [6.524, 0.678, 20.328], [5.552, 1.395, 25.199], [3.957, 1.824, 18.125], [7.511, 3.662, 18.184], [6.643, 5.457, 17.44], [5.266, 1.752, 21.158], [6.334, 6.9, 20.756], [1.822, 1.435, 15.277], [1.105, 6.421, 20.362], [9.052, 2.868, 23.806], [3.807, 10.599, 25.574], [4.365, 0.715, 14.65], [3.804, 5.346, 25.562], [-0.044, 7.54, 17.407], [6.676, 1.756, 18.558], [0.328, 4.133, 21.956], [0.041, 9.315, 18.096], [9.053, 5.395, 23.604], [5.551, 2.867, 23.806], [7.301, 3.982, 24.087], [2.053, 8.121, 23.81], [3.612, 9.31, 21.89], [3.367, 10.167, 18.742], [2.052, 1.397, 25.2], [5.375, 9.766, 19.527], [0.303, 7.787, 25.621], [6.454, 6.935, 13.102], [6.249, 0.112, 13.855], [4.365, 10.037, 16.892], [6.86, 5.66, 14.486], [4.183, 6.313, 15.714], [5.625, 4.884, 15.834], [9.147, 6.856, 21.044], [5.271, 1.657, 16.546], [8.362, 0.117, 13.292], [6.351, 8.312, 17.249], [2.402, 4.727, 14.188], [6.5, 8.572, 14.214], [6.793, 0.525, 15.644], [4.27, 3.225, 15.52], [0.674, 2.311, 18.634], [2.769, 2.672, 14.072], [2.955, 6.597, 14.011], [3.824, 6.38, 21.271], [1.207, 7.251, 12.76], [1.891, 4.236, 11.328], [8.834, 4.15, 19.766], [2.409, 4.022, 19.683], [9.191, 3.289, 17.304], [9.327, 1.949, 15.08], [9.704, 10.12, 16.535], [1.841, 10.211, 17.342], [2.213, 6.246, 17.946], [3.768, 8.079, 18.941], [9.814, 8.08, 14.808], [6.647, 3.132, 16.338]]}, "run_times": ["melt and quench of 2 cells with the learned potential PET-MAD, 64 runs (174 atoms): 2,303 to 6,166 s each on 4 vCPUs (AMD EPYC, Intel Xeon).", "r²SCAN relaxation, 127 runs (174 atoms): 258 to 2,136 s each on 16 vCPUs (AMD EPYC, Intel Xeon).", "HSE06 single point, 4 runs (174 atoms): 678 to 1,135 s each on 16 vCPUs (AMD EPYC)."]}